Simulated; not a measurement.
{"fragment": "SiH3Cl", "formula": "SiH3Cl", "covered_by": "Si*, 21 in the cell, or 13.7 a nm²", "face": "NbSi₂(10-12)", "about": "Part of a network of reactions for the thermal atomic layer deposition of NbSi2 on itself. The slab was cut from the crystal at rev-vdW-DF2's lattice (a = 4.810, c = 6.607 Å), and is 7.6 Å thick, with its lowest 52% of atoms held and Si outermost. In rev-vdW-DF2 it had the lowest surface energy, by only 1 to 3%, of 24 endings of 6 low-index faces that aren't polar, each in its smallest cell, at chemical potentials midway between those of the film's equilibria with its two neighbouring solids. In rev-vdW-DF2's tests of this slab with Cl, CO and an adatom, a finer k-mesh than the energies' moved an energy of adsorption by up to 0.006 eV (0.5%), a wider cell (where the site was the same) by 0.01 eV (1.0%), and more held layers by 0.03 eV (2.5%), where the percentages are of those energies' mean size.", "method": "Plane-wave PAW DFT in our DFT code. rev-vdW-DF2 made the structures and vibrations, from starts that learned potentials proposed, and r²SCAN+rVV10, optB88-vdW and RPBE are single points on those structures. optB88-vdW is close kin to rev-vdW-DF2, so their agreement shows little. RPBE has no dispersion, so it binds large fragments too weakly, to the slab and to each other. A star marks what is adsorbed. Energies are electronic, with no zero-point energy unless they say so. PET-MAD ran with D3 dispersion. The slab is Nb27Si60, with its lowest 45 atoms held, in a cell of 1.53 nm² by 27.5 Å, with a dipole correction. Its k-mesh is 2×2 shifted for structures and 3×3 shifted for energies, which are extrapolated from a Gaussian smearing of 0.2 eV. Each energy had a search for lower electronic states. rev-vdW-DF2's also tested for a magnet, and the other methods have spin only where it found one. In a bond or a structure the slab's atoms are marked (s) and the layer's (l), and z is from the slab's highest atom under the layer alone. Atoms count as bonded within 1.22 times the sum of their covalent radii plus 0.1 Å, and hollows of different stacking aren't told apart. Wavenumbers are with the slab held still, so by the reduced mass the stretch of a bond to one of its atoms is too low, by up to about half where that atom is much the lighter. The layer is held still too, so the stretch of a heavy atom's bond to one of its light atoms can be several times too low. The layer serves as the surface. Its atoms stay near their places in the lowest arrangement found in which all touch the slab, and none of the slab's moves by over about 1.8 Å. Each energy is taken against that layer alone. Whatever the equation names is added to the whole layer. Whether such a layer would form, or last at a process's temperature, isn't tested here.", "the_layer_alone_in_rev-vdW-DF2": {"copies_by_their_bonds": {"Si to 1 Nb and 1 Si": 9, "Si to 1 Si": 4, "Si to 2 Nb and 2 Si": 2, "Si to 1 Nb and 3 Si": 2, "Si to 1 Nb and 2 Si": 2, "Si to 2 Nb and 1 Si": 1, "Si to 2 Si": 1}, "contacts_of_bonding_length_between_copies": {"Si–Si": 29}}, "known_errors": ["Against 9 binding energies of H, O and small molecules on Ru, Rh and Ir, derived from measurements, the mean absolute error was 0.33 eV (29% of the mean size) in rev-vdW-DF2, 0.49 (43%) in r²SCAN+rVV10, 0.33 (29%) in optB88-vdW and 0.29 (25%) in RPBE. In rev-vdW-DF2, all of them were too strong. RPBE's error is mostly that of NH₃ and two alkanes, which it binds too weakly or not at all. In rev-vdW-DF2, 7 differences between them of over 0.2 eV (0.61 on average) were 25% off, and 100% had the right sign. So rev-vdW-DF2 missed our pass mark (0.2 eV and 25%, with differences under 50% off and 85% right in sign). Trends between faces are barely tested. No measured case had a halogen, a precursor or a large ligand, or was on Mo or a compound.", "That check is of clean faces. Among spectators only two values were checked, water's binding among O on Ru and CO's barrier to burning among O on Rh (with 0.44 of a layer, against the measured 0.5), and the mean absolute error was 0.18 eV (20% of the mean size) in rev-vdW-DF2, 0.33 (37%) in r²SCAN+rVV10, 0.18 (21%) in optB88-vdW and 0.27 (30%) in RPBE. These are too few for a pass.", "A lower arrangement may exist. A fragment that is no step's reactant has seldom had such a start.", "Of 161 random states and tops on covered faces, a search twice as long from another seed found one lower by over 0.1 eV for 29 (18%), by 1.12 eV at most, and only a higher one for 25. It found one for 1 of the 2 that had none.", "In 14 random cases with no spin in the narrower cells, VASP's r²SCAN+rVV10 gave the saddles' heights over their two ends within 0.008 eV of this program's on average (1.0% of their mean size), and 0.04 eV at worst."], "search": "The learned potential PET-MAD relaxed 40 starts, and then 16 changes to the lowest. The starts brought the free molecule down onto the layer, so a lower form may lie behind a barrier. Another learned potential relaxed the lowest again, with more starts. DFT relaxed 4 of the proposed structures.", "reaction": "SiH3Cl(g) → SiH3Cl*", "its_energy_eV": {"covered": {"rev-vdW-DF2": -0.39, "r²SCAN+rVV10": -0.38, "optB88-vdW": -0.47, "RPBE": 0.19, "range": "0.66 eV, 185% of their mean size (0.09 eV without RPBE)", "signs": "differ, but only by RPBE's"}, "clean": {"rev-vdW-DF2": -1.0, "r²SCAN+rVV10": -1.03, "optB88-vdW": -0.84, "RPBE": -0.22}}, "rise_from_the_clean_face_eV": {"rev-vdW-DF2": 0.61, "r²SCAN+rVV10": 0.65, "optB88-vdW": 0.37, "RPBE": 0.41, "range": "0.28 eV, 55% of their mean size (0.28 eV without RPBE)", "signs": "agree"}, "in_rev-vdW-DF2": {"bonded": "no bond to the slab", "bonded_on_the_clean_face": "Si to 2 Nb and 1 Si; H to 1 Nb (×2)", "bonds_to_the_slab_Å": "none, and the nearest contact is 3.41 Å", "own_bonds_Å": {"Si1–H2": 1.49, "Si1–H3": 1.49, "Si1–H4": 1.49, "Si1–Cl5": 2.08}, "bader_charge_e": -0.04, "bader_charges_e": {"Si1": 2.68, "H2": -0.65, "H3": -0.64, "H4": -0.65, "Cl5": -0.77}, "work_function_eV": {"the_layer_alone": 4.68, "with_it": 4.53}, "wavenumbers_cm-1": "30 33 50 58 68 118 504 630 631 897 910 918 2170 2186 2194", "structure_Å": "Si1 0.00 0.00 4.68; H2 1.38 -0.53 4.55; H3 -0.37 0.18 6.11; H4 -0.17 1.27 3.92; Cl5 -1.30 -1.41 3.87"}, "notes": ["SiH3Cl* is bound differently on the clean face (Si to 2 Nb and 1 Si; H to 1 Nb (×2)), so the two faces' values are of unlike states."], "notes_on_the_results": {"doubts": ["In rev-vdW-DF2 1 of 4 starts of SiH3Cl* on the clean face didn't stay as they were. The lowest of those became SiH2Cl* + H*, 0.10 eV above the given state, which may be short-lived."]}, "run_times": ["a search for a fragment's layers with the learned potential PET-MAD (120 atoms): 4,608 s on 16 vCPUs (AMD EPYC).", "anneals by molecular dynamics, and relaxations with a learned potential, and not DFT (108 atoms): 109 s on one shared H100.", "relaxations with a learned potential, and not DFT, 2 runs (108 to 113 atoms): 1 to 6 s each on one shared H100.", "rev-vdW-DF2 relaxation of a slab in our DFT code, 8 runs (108 to 113 atoms): 69 to 412 s each on 16 vCPUs (AMD EPYC, Intel Xeon).", "rev-vdW-DF2 single point on a slab in our DFT code, with a search for lower electronic states, 4 runs (108 to 113 atoms): 25 to 432 s each on 16 vCPUs (AMD EPYC, Intel Xeon).", "a search for a fragment's poses with the learned potential PET-MAD (113 atoms): 303 s on 16 vCPUs (AMD EPYC).", "r²SCAN+rVV10 single point on a slab in our DFT code, with a search for lower electronic states, 2 runs (108 to 113 atoms): 152 to 526 s each on 16 vCPUs (AMD EPYC, Intel Xeon).", "optB88-vdW single point on a slab in our DFT code, with a search for lower electronic states, 2 runs (108 to 113 atoms): 140 to 153 s each on 16 vCPUs (Intel Xeon).", "RPBE single point on a slab in our DFT code, with a search for lower electronic states, 2 runs (108 to 113 atoms): 40 to 109 s each on 16 vCPUs (AMD EPYC, Intel Xeon).", "rev-vdW-DF2 force constants of an adsorbate by finite differences in our DFT code (113 atoms): 611 s on 16 vCPUs (AMD EPYC)."]}